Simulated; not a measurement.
{"formula": "ScAu3", "space_group": "I4/mmm", "property": "electric field gradients and quadrupole couplings", "method": {"name": "r²SCAN", "program": "dft", "known_error": "These runs use's own PAW data, which differ from the ground state's."}, "notes": ["The gradients are for atoms at rest. Vzz is the tensor's principal value of largest size. A coupling is the size of eQVzz/h, for the isotope's tabulated quadrupole moment Q (Stone, IAEA, INDC(NDS)-0833, 2021). A site's number counts its element's sites in the structure's order.", "Spin–orbit coupling is left out, which can move the gradients at and beside Au. In our tests it moved some heavy elements' by next to nothing, and Bi's in Bi₂Se₃ by over half."], "caution": "Some of these results are doubtful; see the notes after them.", "values": {"sites": {"Sc": {"Vzz_1e21_V_per_m2": 0.84, "asymmetry": 0.0, "isotope": "45Sc", "quadrupole_coupling_size_MHz": 4.47, "highest_NQR_line_MHz": 0.959}, "Au1": {"Vzz_1e21_V_per_m2": -6.72, "asymmetry": 0.0, "Vzz_axis": "along c", "isotope": "197Au", "quadrupole_coupling_size_MHz": 88.9, "highest_NQR_line_MHz": 44.5}, "Au2": {"Vzz_1e21_V_per_m2": -5.41, "asymmetry": 0.0, "Vzz_axis": "along c", "isotope": "197Au", "quadrupole_coupling_size_MHz": 71.5, "highest_NQR_line_MHz": 35.8}}}, "structure": {"cell": {"a": 4.227, "c": 8.042}, "sites": [["Sc", "2a", 0, 0, 0], ["Au", "2b", 0, 0, 0.5], ["Au", "4d", 0, 0.5, 0.25]], "relaxed_in": "r²SCAN", "starting_structure": "a calculated one from the Alexandria database"}, "ground_state": {"method": "r²SCAN", "program": "dft", "energy_above_hull_meV_per_atom": 50, "magnetic_order": "none"}, "notes_on_the_results": {"notes": ["By Löwdin's projections in the DFT code, Au1's d orbitals hold 9.69 electrons, and dxy + dx²−y² − (dxz + dyz)/2 − dz² is −0.02, with z along the axis of Vzz; Au2's d orbitals hold 9.67 electrons, and dxy + dx²−y² − (dxz + dyz)/2 − dz² is +0.02, with z along the axis of Vzz. These counts move charge from anions to cations, so they compare only between sites with like neighbours, and to about 0.03 electron. A positive imbalance makes Vzz more positive, but uneven p orbitals, which aren't counted, often outweigh it.", "The gradient at Au1 and Au2 is less sure than the known error says. Those of linear gold(I) were 11 to 38% too small, and those of square-planar gold(III) up to 1.9 mm/s off, most of all where the measured one is near zero.", "At Sc, a coarser mesh of k-points may change the gradient by up to a quarter, or by 0.04 × 10²¹ V/m² where it is small.", "The remaining notes are on the crystal's structure and ground state.", "Another structure of this formula, one built by analogy with a form of LuAu₃, in space group Pmmn, lies 40 meV per atom below the crystal."]}, "run_times": {"this_property": ["r²SCAN single point with electric field gradients (4 atoms, 16,000 k-points): 1.7 min on 4 vCPUs (Intel Xeon).", "r²SCAN single point with electric field gradients on a coarser k-mesh as a check (4 atoms, 5,488 k-points): 17 s on 4 vCPUs (Intel Xeon).", "r²SCAN single point (4 atoms, 3,456 k-points): 37 s on 4 vCPUs (Intel Xeon).", "Together these used 10 vCPU-minutes."]}}